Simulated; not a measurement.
{"subject": "A step of wet etching: the Si–H bond of Si(GeH₃)₂(SiH₃)–H, attacked in water by F⁻, with 3 further water molecules", "context": "The cluster is a free molecule that stands for one site of SiGe, with no lattice to hold it. The etchant is met in ammonium fluoride and buffered HF. Clusters and etchants are crossed systematically, so this needn't be a workable etch, and one step's rate isn't a film's etch rate.", "cluster_smiles": "[SiH3][Si:1]([GeH3])([GeH3])[H:2]", "etchant_smiles": "[F-:3]", "numbered_atoms": "1 is the centre, 2 leaves it, and 3 or an atom like it attacks. Protons on N, O, S and halogens are free to move, so the names are of the starting forms.", "total_charge": -1, "method": {"search": "A learned potential (OrbMol-v2), with a correction for the solvent that we fitted to DFT, searched at random for the complexes, intermediates and saddles, with protons passing directly or by way of the other molecules. It kept only paths on which the named etchant breaks the named bond, though a water may bind the centre too, and which leave the cluster's other bonds whole. So an attack by another of the molecules, on another bond or on a capping group may be faster. Most of that search ran on a quicker network that we taught to copy the potential, which then refined the lowest. All structures are closed shells, so no path by way of radicals, or of the solid's own electrons and holes, was searched.", "structures_and_vibrations": "B3LYP-D4 in PySCF, in a C-PCM continuum of water with SMD's radii (but at least 2 Å for metals), then converged the lowest candidates, followed each saddle downhill to both its ends by relaxations in short steps, and gave the vibrations, by differences of its forces. Its basis is def2-SVP on H to F, and def2-TZVP on heavier atoms without the main groups' f functions, with diffuse functions on N, chalcogens and halogens. Every structure, vibration and energy here is from DFT or beyond. ", "energies": "Final energies are single points by PySCF, in the def2-TZVPD basis with density fitting, in SMD's continuum of water at 25 °C, with SMD18's radii for Br and I and at least 2 Å for each metal. Elements past Kr have def2's scalar-relativistic core potentials, and there is no other relativity, no spin–orbit coupling and no counterpoise correction. The second continuum is C-PCM, with 1.2 times the van der Waals radii (1.32 Å for H, and at least 2.4 Å for metals) and no surface tensions. The values in a vacuum are on the same structures. There most ions with two or more negative charges don't bind their last electrons, which only the basis holds in. CCSD(T) is a composite estimate of its basis limit in a vacuum, with ωB97M-V's solvation energy added: Hartree–Fock in quadruple zeta, MP2's correlation extrapolated from triple and quadruple zeta (both by PySCF), and Psi4's DLPNO-CCSD(T) less its local MP2 in triple zeta, with its normal cut-offs, but for a tight one on pairs and looser ones on triples. The bases are jun-cc-pV(n+d)Z for H, B to F and Al to Cl, cc-pwCVnZ for the d block, and aug-cc-pwCVnZ less its highest diffuse shell for the heavier p block, with core potentials from Cu on. The d block's outer cores and the heavier p block's d shells are correlated, and other cores are frozen. On 14 small reactions of ours, the local approximation was 0.014 eV (0.6% of their mean size) from canonical CCSD(T) on average, and at most 0.04 eV (3%), and bound every complex a little too weakly.", "charges_and_bond_orders": "Charges, Wiberg's bond orders (both in intrinsic atomic orbitals) and frontier levels are ωB97M-V's in SMD. Atoms are numbered by their lines in that point's own structure, and angles are in degrees.", "free_energies": "A free energy adds to each method's energy the zero-point and thermal terms of a rigid rotor and harmonic oscillator, with Grimme's free-rotor entropy for soft modes, at 1 mol/L. Each state is the lowest arrangement that was found for it, with no symmetry number or entropy of conformers, so values are for one bond. Changes of conformer and of hydrogen bonds, the moves of protons away from an intermediate's centre or within the reactants' and products' complexes, and a metal's uptake of water are all taken to be fast.", "barriers_and_rates": "The barrier is the largest rise in free energy along the path, from the separate reactants, their complex, or any intermediate that is reached before that rise's top. B3LYP-D4, with estimated thermal terms, judges which minima off the path are so reached. But where such a minimum seemed deep enough to raise the barrier, and its way in lay within about 30 kJ/mol of that top, ωB97M-V at 25 °C settles it for all methods. Every method's barrier is along the path that is lowest by ωB97M-V, which needn't be its own lowest. Rates are Eyring's, with no tunnelling or recrossing. The continuum is that of pure water at 25 °C at every temperature, which is a rough stand-in for a hot or concentrated bath, and its own entropy is counted in the energy. Bringing molecules together costs a gas's entropy here, so a barrier from the separate reactants probably grows too fast with temperature, by roughly 15 kJ/mol in 100 K, and these rates give no reliable activation energy."}, "known_errors": "These calculations missed their check against measurements, in every method. On 31 measured rates of molecules in water, ωB97M-V's barriers are 13 kJ/mol (17%) off on average, which is over a hundredfold in rate. It orders 49 of 53 clearly different pairs of molecules' rates rightly, but its differences are about as far off as the measured ones are large. Against 19 etch rates of Si, Ge and their compounds, each taken as one site's barrier, it's 27 kJ/mol (30%) off, and orders only 16 of 21 clear pairs rightly, so it doesn't predict selectivities. Its 22 activation energies are 30 kJ/mol (51%) too low on average. No molecule tested an oxidation, fluoride's attack on Si, or any bond of Si or Ge but Si–O, and nothing tested HfO₂, ZrO₂, a low-k film or any III–V compound but AlN. For Si–Si and Si–H bonds, ωB97M-V's barriers are 4 kJ/mol (5%) off on average against five etch rates of silicon, in baths with no oxidant. In our own tests, three new searches in place of the one, with an earlier and less thorough way of following them up, moved 102 barriers by 4 kJ/mol (6%) on average, 13 of them by over 10, and by at most 26. Converging and vibrating the structures again in a triple-zeta basis on every atom moved 21 smaller cases' barriers by 1.2 kJ/mol (1.4%) on average, and by at most 4. The forces leave out the grid's response. Adding it, on a finer grid, moved 34 structures' free energies by 0.3 kJ/mol on average (0.4% of a typical barrier), and by at most 3.", "separate_reactants": {"about": "The zero of every level is the cluster alone at 1 mol/L, and the etchant together with its waters at 1 mol/L, each in the continuum.", "cluster": {"centre": "Si2", "centre's_charge": 0.09, "centre's_neighbours": [{"atoms": "Si2–H8", "group": "H, which leaves", "length_ang": 1.49, "bond_order": 0.96, "charge": -0.1}, {"atoms": "Si2–Si1", "group": "SiH₃", "length_ang": 2.343, "bond_order": 1.0, "charge": 0.41, "angle_from_the_leaving_atom": 109}, {"atoms": "Si2–Ge3", "group": "GeH₃", "length_ang": 2.392, "bond_order": 0.99, "charge": 0.25, "angle_from_the_leaving_atom": 109}, {"atoms": "Si2–Ge4", "group": "GeH₃", "length_ang": 2.392, "bond_order": 0.99, "charge": 0.25, "angle_from_the_leaving_atom": 109}], "highest_filled_eV": -9.526, "lowest_empty_eV": 1.182}, "etchant_with_its_waters": {"molecules": "F⁻ + 3 H₂O", "highest_filled_eV": -11.043, "imaginary_modes_counted_as_real_per_cm": ["44i"]}}, "mechanism": "associative: the centre takes a new group, and the bond breaks afterwards", "lowest_path_found": [{"point": "the reactants' complex", "molecules": "Ge₂Si₂H₁₀ + F⁻ + 3 H₂O", "free_energy_at_25_C_kJ_per_mol": {"ωB97M-V": 36.0, "PBE0-D3(BJ)": 36.5, "r²SCAN-D4": 35.4, "LC-ωPBE-D3(BJ)": 36.2, "ωB97M-V in C-PCM": 46.7}, "energy_without_thermal_terms_by_ωB97M-V_kJ_per_mol": -24.2, "centre": "Si2", "centre's_charge": 0.08, "centre's_neighbours": [{"atoms": "Si2–H5", "group": "H, which leaves", "length_ang": 1.487, "bond_order": 0.96, "charge": -0.1}, {"atoms": "Si2–Si1", "group": "SiH₃", "length_ang": 2.343, "bond_order": 1.0, "charge": 0.41, "angle_from_the_leaving_atom": 109}, {"atoms": "Si2–Ge3", "group": "GeH₃", "length_ang": 2.392, "bond_order": 0.99, "charge": 0.24, "angle_from_the_leaving_atom": 110}, {"atoms": "Si2–Ge4", "group": "GeH₃", "length_ang": 2.391, "bond_order": 0.99, "charge": 0.25, "angle_from_the_leaving_atom": 109}]}, {"point": "saddle 1", "what": "Between the two ends of its descents, Si2–F6 forms.", "unstable_mode_per_cm": "49i", "that_mode_mostly_changes": ["Si2–F6"], "free_energy_at_25_C_kJ_per_mol": {"ωB97M-V": 55.1, "PBE0-D3(BJ)": 61.9, "r²SCAN-D4": 55.5, "LC-ωPBE-D3(BJ)": 67.9, "ωB97M-V in C-PCM": 48.0}, "energy_without_thermal_terms_by_ωB97M-V_kJ_per_mol": -10.4, "centre": "Si2", "centre's_charge": 0.34, "centre's_neighbours": [{"atoms": "Si2–H5", "group": "H, which leaves", "length_ang": 1.485, "bond_order": 0.92, "charge": -0.13}, {"atoms": "Si2–Si1", "group": "SiH₃", "length_ang": 2.338, "bond_order": 0.98, "charge": 0.38, "angle_from_the_leaving_atom": 121}, {"atoms": "Si2–Ge3", "group": "GeH₃", "length_ang": 2.39, "bond_order": 0.97, "charge": 0.21, "angle_from_the_leaving_atom": 120}, {"atoms": "Si2–Ge4", "group": "GeH₃", "length_ang": 2.498, "bond_order": 0.82, "charge": 0.05, "angle_from_the_leaving_atom": 93}, {"atoms": "Si2–F6", "group": "F", "length_ang": 2.048, "bond_order": 0.2, "charge": -0.66, "hydrogen_bonds_accepted": 2, "angle_from_the_leaving_atom": 83}]}, {"point": "intermediate 1", "what": "an adduct", "molecules": "Ge₂Si₂H₁₀F⁻ + 3 H₂O", "free_energy_at_25_C_kJ_per_mol": {"ωB97M-V": 50.0, "PBE0-D3(BJ)": 56.5, "r²SCAN-D4": 50.2, "LC-ωPBE-D3(BJ)": 64.5, "ωB97M-V in C-PCM": 41.7}, "energy_without_thermal_terms_by_ωB97M-V_kJ_per_mol": -14.5, "centre": "Si2", "centre's_charge": 0.41, "centre's_neighbours": [{"atoms": "Si2–H5", "group": "H, which leaves", "length_ang": 1.488, "bond_order": 0.91, "charge": -0.14}, {"atoms": "Si2–Si1", "group": "SiH₃", "length_ang": 2.339, "bond_order": 0.98, "charge": 0.36, "angle_from_the_leaving_atom": 122}, {"atoms": "Si2–Ge3", "group": "GeH₃", "length_ang": 2.539, "bond_order": 0.76, "charge": 0.01, "angle_from_the_leaving_atom": 90}, {"atoms": "Si2–Ge4", "group": "GeH₃", "length_ang": 2.393, "bond_order": 0.96, "charge": 0.19, "angle_from_the_leaving_atom": 121}, {"atoms": "Si2–F6", "group": "F", "length_ang": 1.918, "bond_order": 0.27, "charge": -0.65, "hydrogen_bonds_accepted": 2, "angle_from_the_leaving_atom": 86}]}, {"point": "saddle 2", "what": "Between the two ends of its descents, Si2–H5 breaks and H24 moves from O9 to H5.", "unstable_mode_per_cm": "224i", "that_mode_mostly_changes": ["O9–H24", "Si2–H5"], "free_energy_at_25_C_kJ_per_mol": {"ωB97M-V": 130.0, "PBE0-D3(BJ)": 123.7, "r²SCAN-D4": 113.4, "LC-ωPBE-D3(BJ)": 135.5, "ωB97M-V in C-PCM": 128.6}, "energy_without_thermal_terms_by_ωB97M-V_kJ_per_mol": 69.6, "centre": "Si2", "centre's_charge": 0.57, "centre's_neighbours": [{"atoms": "Si2–H5", "group": "H₂, which leaves", "length_ang": 2.137, "bond_order": 0.14, "charge": -0.23}, {"atoms": "Si2–Si1", "group": "SiH₃", "length_ang": 2.345, "bond_order": 0.96, "charge": 0.39, "angle_from_the_leaving_atom": 71}, {"atoms": "Si2–Ge3", "group": "GeH₃", "length_ang": 2.396, "bond_order": 0.96, "charge": 0.23, "angle_from_the_leaving_atom": 81}, {"atoms": "Si2–Ge4", "group": "GeH₃", "length_ang": 2.393, "bond_order": 0.96, "charge": 0.22, "angle_from_the_leaving_atom": 79}, {"atoms": "Si2–F6", "group": "F", "length_ang": 1.686, "bond_order": 0.52, "charge": -0.62, "hydrogen_bonds_accepted": 0, "angle_from_the_leaving_atom": 175}], "other_changing_bonds": [{"atoms": "H5–H24", "length_ang": 0.905, "bond_order": 0.62}, {"atoms": "O9–H24", "length_ang": 1.436, "bond_order": 0.26}]}, {"point": "the products' complex", "molecules": "Ge₂Si₂H₁₀OF⁻ + H₂ + 2 H₂O", "free_energy_at_25_C_kJ_per_mol": {"ωB97M-V": -6.5, "PBE0-D3(BJ)": 9.5, "r²SCAN-D4": -8.6, "LC-ωPBE-D3(BJ)": 13.3, "ωB97M-V in C-PCM": -18.6}, "energy_without_thermal_terms_by_ωB97M-V_kJ_per_mol": -49.0, "centre": "Si2", "centre's_charge": 0.88, "centre's_neighbours": [{"atoms": "Si2–H5", "group": "H₂, which leaves", "length_ang": 3.987, "bond_order": 0, "charge": 0.0}, {"atoms": "Si2–Si1", "group": "SiH₃", "length_ang": 2.349, "bond_order": 0.93, "charge": 0.32}, {"atoms": "Si2–Ge3", "group": "GeH₃", "length_ang": 2.603, "bond_order": 0.68, "charge": -0.07}, {"atoms": "Si2–Ge4", "group": "GeH₃", "length_ang": 2.403, "bond_order": 0.91, "charge": 0.14}, {"atoms": "Si2–F6", "group": "F", "length_ang": 1.782, "bond_order": 0.38, "charge": -0.64, "hydrogen_bonds_accepted": 1}, {"atoms": "Si2–O7", "group": "OH", "length_ang": 1.708, "bond_order": 0.68, "charge": -0.86, "hydrogen_bonds_accepted": 1}]}], "barrier": {"at_25_C_kJ_per_mol": {"ωB97M-V": 130.0, "PBE0-D3(BJ)": 123.7, "r²SCAN-D4": 113.4, "LC-ωPBE-D3(BJ)": 135.5, "ωB97M-V in C-PCM": 128.6}, "range_over_the_methods_kJ_per_mol": 22.1, "that_range_as_percent_of_ωB97M-V's_barrier": 17, "by_ωB97M-V_it_runs": "from the separate reactants to saddle 2", "its_parts_by_ωB97M-V_kJ_per_mol": {"energy_in_a_vacuum": 6.0, "the_continuum": 63.7, "zero_point_energy": 1.8, "thermal_enthalpy": -2.4, "minus_T_times_entropy": 60.9}, "the_same_rise_by_the_structures'_B3LYP-D4_kJ_per_mol": 136.6}, "rates": [{"celsius": 25, "barrier_by_ωB97M-V_kJ_per_mol": 130.0, "log10_of_the_rate_per_second_with_1_mol_per_L_of_etchant": {"ωB97M-V": -10.0, "PBE0-D3(BJ)": -8.9, "r²SCAN-D4": -7.1, "LC-ωPBE-D3(BJ)": -11.0, "ωB97M-V in C-PCM": -9.7}, "log10_of_the_dilute_rate_constant_from_the_separate_reactants_by_ωB97M-V_L_per_mol_s": -10.0}, {"celsius": 80, "barrier_by_ωB97M-V_kJ_per_mol": 140.7, "log10_of_the_rate_per_second_with_1_mol_per_L_of_etchant": {"ωB97M-V": -7.9, "PBE0-D3(BJ)": -7.0, "r²SCAN-D4": -5.5, "LC-ωPBE-D3(BJ)": -8.8, "ωB97M-V in C-PCM": -7.7}}], "net_reaction": {"about": "That bond's reaction with the neutral reagent, between separate molecules in the continuum with no explicit water, each at 1 mol/L but for water, which is pure. Against eight measured equilibria, ωB97M-V's net reactions are 28 kJ/mol (109%) too favourable for the four in which HF replaces a borate's OH, and 6 (47%) off on average for the rest. Against the NBS tables (Wagman et al., J. Phys. Chem. Ref. Data 11, Suppl. 2, 1982), ωB97M-V in SMD hydrates a lone HF 14 kJ/mol (43%) too weakly, and a water 4 kJ/mol (16%) too strongly, which by itself makes the side with HF too high.", "smiles": "F + [SiH3][SiH]([GeH3])[GeH3] >> F[Si]([SiH3])([GeH3])[GeH3] + [H][H]", "free_energy_at_25_C_kJ_per_mol": {"ωB97M-V": -69.4, "PBE0-D3(BJ)": -59.4, "r²SCAN-D4": -74.4, "LC-ωPBE-D3(BJ)": -63.5, "CCSD(T)": -66.3, "ωB97M-V in C-PCM": -72.4}, "energy_without_thermal_terms_by_ωB97M-V_kJ_per_mol": -64.4}, "starts_in_the_search": 9542, "series": ["Si–H, with SiH₃ or GeH₃ on the centre, in which what changes is the number of GeH₃ groups on the centre", "Si(GeH₃)₂(SiH₃)–H with each etchant"], "structures_ang": {"the separate cluster": ["Si -1.937 -0.608 0.933", "Si -0.317 0.484 -0.358", "Ge 1.332 1.467 1.070", "Ge 0.727 -1.076 -1.842", "H -2.601 0.336 1.872", "H -1.293 -1.685 1.732", "H -2.983 -1.226 0.074", "H -0.971 1.559 -1.157", "H 0.694 2.475 2.049", "H 2.033 0.369 1.898", "H 2.407 2.207 0.246", "H 1.813 -0.384 -2.692", "H 1.397 -2.203 -1.029", "H -0.302 -1.716 -2.797"], "the reactants' complex": ["Si 0.516 -0.494 3.360", "Si -0.475 0.022 1.301", "Ge 0.268 -1.542 -0.349", "Ge -2.856 -0.118 1.473", "H -0.093 1.404 0.907", "F 1.106 1.800 -2.283", "O 2.843 1.474 -0.387", "O -1.472 1.630 -2.050", "O 1.548 -0.212 -3.863", "H 1.999 -0.425 3.272", "H 0.138 -1.874 3.767", "H 0.068 0.443 4.425", "H -0.075 -2.973 0.117", "H -0.429 -1.304 -1.705", "H 1.794 -1.467 -0.568", "H -3.412 0.933 2.458", "H -3.267 -1.515 1.983", "H -3.523 0.106 0.100", "H 2.160 1.593 -1.107", "H 2.785 0.536 -0.154", "H -0.478 1.688 -2.123", "H -1.650 0.690 -1.902", "H 1.382 0.563 -3.255", "H 1.120 -0.958 -3.417"], "saddle 1": ["Si 0.813 2.582 -0.352", "Si 0.966 0.279 -0.727", "Ge -1.035 -0.917 -1.257", "Ge 1.630 0.564 -3.118", "H 2.204 -0.466 -0.384", "F 0.554 0.006 1.261", "O -2.088 -1.914 3.205", "O -1.828 0.716 2.182", "O 0.450 -2.497 2.103", "H 0.049 3.211 -1.466", "H 0.166 2.993 0.923", "H 2.176 3.188 -0.371", "H -0.745 -2.062 -2.258", "H -2.026 0.038 -1.966", "H -1.779 -1.538 -0.053", "H 2.820 1.547 -3.366", "H 0.525 1.098 -4.083", "H 2.107 -0.753 -3.809", "H -2.117 -0.984 2.891", "H -1.216 -2.227 2.879", "H -2.396 0.824 1.405", "H -0.936 0.498 1.810", "H 0.559 -1.563 1.789", "H 1.148 -2.622 2.764"], "intermediate 1": ["Si -2.631 0.710 0.391", "Si -0.618 -0.191 1.169", "Ge -1.856 -2.173 2.162", "Ge 0.599 -1.616 -0.320", "H -0.082 0.140 2.517", "F 0.369 1.334 0.554", "O 0.412 2.079 -2.018", "O 3.114 1.291 0.470", "O 3.098 1.557 -2.359", "H -3.599 0.885 1.512", "H -3.249 -0.253 -0.564", "H -2.532 2.022 -0.309", "H -2.863 -2.958 1.255", "H -0.930 -3.318 2.697", "H -2.727 -1.836 3.420", "H 1.623 -2.482 0.455", "H 1.381 -0.899 -1.446", "H -0.370 -2.610 -1.006", "H 2.123 1.721 -2.330", "H -0.154 1.460 -2.503", "H 2.141 1.296 0.583", "H 3.226 1.363 -0.503", "H 0.338 1.802 -1.075", "H 3.187 0.676 -2.752"], "saddle 2": ["Si 1.477 2.690 -0.508", "Si -0.620 1.641 -0.559", "Ge -1.647 1.336 1.584", "Ge -0.780 -0.221 -2.054", "H 0.810 0.309 0.306", "F -1.644 2.776 -1.269", "O 1.947 -2.976 -1.207", "O -1.433 -2.685 1.787", "O 0.971 -1.916 1.014", "H 2.470 1.921 -1.303", "H 1.978 2.806 0.887", "H 1.412 4.067 -1.078", "H -2.585 0.108 1.582", "H -0.617 1.146 2.714", "H -2.518 2.567 1.932", "H -1.777 0.077 -3.200", "H 0.590 -0.532 -2.695", "H -1.264 -1.491 -1.326", "H 1.628 -2.376 -1.897", "H 1.595 -2.579 -0.351", "H -1.959 -1.871 1.804", "H -0.512 -2.383 1.513", "H 1.615 -1.864 1.736", "H 0.862 -0.549 0.587"], "the products' complex": ["Si 0.312 -0.332 2.663", "Si 0.139 -0.125 0.329", "Ge 2.154 -1.759 0.107", "Ge 1.459 1.582 -0.730", "H -2.877 -1.794 2.332", "F -1.279 0.949 0.436", "O -0.839 -1.157 -0.618", "O -2.095 2.528 -1.616", "O -1.884 0.026 -2.955", "H 1.636 0.211 3.085", "H 0.285 -1.762 3.086", "H -0.725 0.379 3.467", "H 3.285 -1.609 1.181", "H 2.972 -1.695 -1.230", "H 1.815 -3.289 0.201", "H 1.644 1.279 -2.239", "H 0.908 3.031 -0.645", "H 2.887 1.615 -0.128", "H -0.421 -1.992 -0.873", "H -1.348 3.111 -1.822", "H -1.535 -0.442 -2.166", "H -1.802 2.029 -0.822", "H -1.990 0.947 -2.636", "H -2.704 -1.731 1.594"]}, "run_times": ["search by a learned potential (OrbMol-v2) plus a model of solvation (24 atoms): 513 s on 32 vCPUs (AMD EPYC).", "convergence of saddles, with the descents to their ends, by B3LYP-D4 in C-PCM water, in PySCF, 3 runs (24 atoms): 604 to 1,616 s each on 8 vCPUs (AMD EPYC).", "relaxation of the lowest candidates by B3LYP-D4 in C-PCM water, in PySCF, 3 runs (24 atoms): 394 to 727 s each on 8 vCPUs (AMD EPYC).", "vibrations by B3LYP-D4 in C-PCM water, in PySCF, 7 runs (14 to 24 atoms): 145 to 857 s each on 16 vCPUs (AMD EPYC, Intel Xeon).", "search by a learned potential (OrbMol-v2) plus a model of solvation, 3 runs (10 to 14 atoms): 20 to 170 s each on 16 vCPUs (AMD EPYC, Intel Xeon).", "relaxation of the lowest candidates by B3LYP-D4 in C-PCM water, in PySCF, 5 runs (2 to 14 atoms): 12 to 149 s each on 4 vCPUs (AMD EPYC, Intel Xeon).", "vibrations by B3LYP-D4 in C-PCM water, in PySCF, 3 runs (2 to 10 atoms): 4 to 75 s each on 4 vCPUs (AMD EPYC, Intel Xeon).", "search by a learned potential (OrbMol-v2) plus a model of solvation, 2 runs (2 atoms): 11 to 13 s each on 4 vCPUs (AMD EPYC).", "def2-TZVPD single points in PySCF, in four functionals in SMD water, and in ωB97M-V also in C-PCM and a vacuum, 10 runs (2 to 24 atoms): 5 to 836 s each on 4 vCPUs (AMD EPYC, Intel Xeon)."]}